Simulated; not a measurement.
{"formula": "Ba2AgMoO6", "space_group": "C2/m", "property": "surface energy and work function", "of": {"face": "(2 0 -1)", "termination": "half a plane of Ag, with BaO2 at 1.22 Å beneath it as cut"}, "method": {"name": "r²SCAN on a slab", "program": "dft", "known_error": "In our r²SCAN tests on four faces of Fe and Ni, work functions were 0.25 to 1.0 eV too low, and Fe's mean surface energy matched measurement; other magnets' are untested."}, "notes": ["The slab was started in the crystal's magnetic order, and no other was tried at the face.", "The surface stress is rough: in our test on one face of a metal, it went from 0.8 to 1.9 N/m with the mesh and the thickness.", "The moments are sizes, for each element's outermost atoms, however deep those lie. Each is within a sphere whose radius is about 0.4 of its atom's shortest bond, so a change in that bond at the face changes the value by that alone.", "The cut leaves half of one plane on each side, and a face that ends in a whole plane can have very different values.", "The cut breaks 20.0 Ba–O (2.82 to 3.29 Å) and 10.0 Ag–O (2.11 to 2.35 Å) bonds per nm², for the two new faces together.", "The slab is bare and stoichiometric. A learned potential (PET-OMat) chose its cut and starting positions, from which r²SCAN relaxed it, with its middle held. A reconstruction may have been missed, and no other thickness was tried.", "The remaining notes are on the crystal's structure and ground state.", "r²SCAN can choose the wrong magnetic order, or give one to a crystal that really has none."], "caution": "Some of these results are doubtful; see the notes after them.", "structure": {"cell": {"a": 10.015, "b": 5.966, "c": 6.039, "beta": 126.84}, "sites": [["Ag", "2a", 0, 0, 0], ["Ba", "4i", 0.2503, 0, 0.7514], ["Mo", "2d", 0, 0.5, 0.5], ["O", "4i", 0.2613, 0, 0.2173], ["O", "8j", 0.0226, 0.2743, 0.3005]], "relaxed_in": "r²SCAN", "starting_structure": "a calculated one from the Alexandria database", "slab": {"atoms": 80, "thickness_A": 19.3, "surface_cell": {"a": 5.85, "b": 10.26, "gamma": 88.7}}}, "values": {"surface_energy_J_per_m2": 0.66, "work_function_eV": null, "tensile_surface_stress_averaged_over_directions_N_per_m": -0.1, "outer_atoms_move_out_from_slab_middle_A": {"Ag": -0.09}, "moment_within_spheres_of_topmost_atoms_μB": {"Ag": 0.01}, "their_moment_within_spheres_in_the_crystal_μB": {"Ag": 0.35}}, "ground_state": {"method": "r²SCAN", "program": "dft", "energy_above_hull_meV_per_atom": 66, "magnetic_order": "antiferromagnetic"}, "notes_on_the_results": {"notes": ["The crystal has next to no gap, but the slab has one of 0.32 eV, and its Fermi level is taken at the middle of that. So its levels are unreliable, and aren't given as values.", "Relaxed in a learned potential, the crystal itself gains a little by distorting, which may have lowered this surface energy by up to 0.03 J/m².", "Another cut of this face gives 0.7 J/m², as the mean of its two sides.", "The remaining notes are on the crystal's structure and ground state.", "Against the structure on which the magnetic orders were first compared, the lowest one's relaxation strains the crystal by up to 1.7% and shifts atoms by up to 0.04 Å.", "Without a U, the gap in r²SCAN of a compound with moments on an open d shell can be several times too narrow."]}, "run_times": {"this_property": ["The learned potential PET-OMat, first guess at the structure, which DFT may not use (20 atoms): 8 s on 4 vCPUs (Intel Xeon).", "The learned potential PET-OMat, screening and relaxations of candidate slabs, 4 runs: from 1.8 min (at most 96 atoms, 1 face) to 8.5 min (at most 200 atoms, 2 faces) on 16 vCPUs, summing to 18 min.", "r²SCAN relaxation in a fixed cell, 6 runs (spin-polarised, cell with vacuum): from 3.1 min (60 atoms, 28 k-points, 8 steps) to 17 min (60 atoms, 28 k-points, 16 steps) on 16 vCPUs, summing to 53 min.", "r²SCAN single point, 10 runs (spin-polarised): from 43 s (20 atoms, 700 k-points) to 10 min (60 atoms, 60 k-points, cell with vacuum) on 16 vCPUs, summing to 60 min.", "r²SCAN single point with band energies, 6 runs (spin-polarised, cell with vacuum): from 3.5 min (40 atoms, 100 k-points, bands at 24 k-points) to 26 min (80 atoms, 60 k-points, bands at 22 k-points) on 16 vCPUs, summing to 70 min.", "Together these used 54 vCPU-hours.", "These runs were for 6 cuts of its faces together."]}}